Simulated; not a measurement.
{"material": "amorphous Nb₂O₅", "defect": "interstitial H", "method": "These results are calculated by density functional theory, in the hybrid HSE06 unless a key names another functional. The film is modelled by 6 periodic cells, with no surface, which were chosen from 8 for a low energy and a wide gap. First the learned potential PET-MAD-S 1.6 quenched them from the melt at about 60 K/ps, with springs to keep hot anions from pairing. r²SCAN then aged each by keeping whichever of over 100 local disturbances lowered it, and r²SCAN+rVV10 relaxed it to zero stress. Plain r²SCAN then relaxed its atoms once more. Each site is a random hollow of a cell. The film only relaxes about the defect, and isn't melted or annealed with it, so an impurity that was there during growth may be bonded otherwise. The search can move the defect by a bond or more, and to another place at each charge. Our plane-wave PAW DFT code relaxed each charge at fixed volume and spin, first in r²SCAN (500 eV) from distorted starts and from the neighbouring charges' structures, and then in HSE06 (450 eV) from the best of those, at Γ. Spin–orbit coupling and zero-point motion are left out. Charged cells have Kumagai and Oba's correction, and vertical levels that of Gake et al., both in our own code, with the film's dielectric constants from perturbation theory in r²SCAN, at Γ in one to three of its cells. A carrier that is trapped away from the defect gets a point charge of its own, even in a neutral cell. Where such a neutral has one pair and no spin, the defect's point charge is shifted by the dipole of the ions' moves. With a distant carrier the correction is rough, and can be off by more than the error stated below.", "known_error": "In our tests, mostly on vacancies, H and main-group guests in oxides and nitrides, a site's thermodynamic level in HSE06 moved by 0.05 eV in VASP at the same structures (root mean square), by 0.2 in a cell four times as large, and by 0.2 with 60% more starts, which moved a mean of six sites by 0.1. Most hardly moved, and a few by 1 eV or more. Those starts moved HSE06's vertical levels by 0.4 eV, and formation energies in both HSE06 and r²SCAN by 0.2, apart from two sites in Si₃N₄. Where we compared them, HSE06's gaps of such cells lay from about 1.5 eV under measured ones (SiO₂ and AlN) to about 1 over (Nb₂O₅), so whether a level near an edge is in a real film's gap isn't settled.", "check_against_measurements": "In HSE06, eleven vertical levels in amorphous oxides were 0.9 eV from measured absorption, photoemission and detrapping energies (root mean square), which misses our bar of 0.6, though an absorption also has the attraction that these leave out. The error in a change was 1.2 eV, against 2.1 for predicting none. HSE06's thermodynamic levels in two silicate glasses failed against redox potentials in melts: under 80% of pairs were in order, and changes were worse than predicting none. A melt compensates each charge and these cells don't, and the errors follow the defect's charge, by about 1 eV for each unit.", "warnings": ["Some of these results are doubtful; see the notes after them."], "definitions": "A level is the Fermi level at which two relaxed charges are equal in energy, whatever barrier lies between them. A vertical level keeps the atoms of its first charge, and has no attraction between electron and hole. Each method's edges are its own highest filled and lowest empty levels of the same cell with nothing added. They can be tail states, and they and the film's own traps can lie on the miscoordinated atoms that a fast quench leaves. U is the level at which a charge gains an electron less that at which it loses one. It is given only at sites where every carrier is on or beside the defect, so its mean needn't be the difference of the mean levels. A carrier counts as spread if under about half of it lies in a sphere of 15 atoms' volume. So small a cell can't hold a shallow, hydrogen-like state. A state with no unpaired electron is spin-restricted. Each method has its own state of each charge, which is the lowest that it found before any correction, except that one with a spread carrier has to be 0.7 eV lower to count, and one with a carrier trapped elsewhere 0.5 eV. Charges that weren't tried can be lower, as the film itself can trap further carriers. A bond is any contact within 0.45 Å of the covalent radii's sum that no third atom bridges at over 80°. But two cations, or two anions, that have two N or O neighbours in common count as bonded only if they share a filled orbital near the gap. Formation energies have the Fermi level at the method's own valence edge, and exchange atoms with H₂ molecules. They leave out what the glass itself gained, where undoing the defect shows a gain. An atom's spin or share is that in its Voronoi cell. Where a state lists contacts between the film's cations, two that have an N or O neighbour in common appear only if they share a filled orbital near the gap. A real bond can be missing from that list.", "charges_tried": ["+1", "0", "−1"], "site": "5 of 6", "place_angstrom": [11.41, 0.65, 7.84], "the_host_cells_atoms_by_number_of_bonds_in_r2scan": {"Nb": {"4": 1, "5": 11, "6": 17, "7": 1}, "O": {"1": 2, "2": 53, "3": 20}}, "structure_before_relaxing_made_from_the_r2scan_host": {"lattice_angstrom": [[11.765, 0.346, 0.463], [0.338, 11.772, 0.193], [0.458, 0.195, 11.737]], "positions_angstrom": {"Nb1": [0.79, 10.2, 6.24], "Nb2": [12.47, 1.19, 11.89], "Nb3": [1.49, 6.69, 4.78], "Nb4": [5.29, 5.58, -1.07], "Nb5": [4.36, 4.09, 1.73], "Nb6": [7.55, 4.98, 6.65], "Nb7": [2.2, 2.2, 2.09], "Nb8": [11.24, 4.15, 4.34], "Nb9": [8.35, 6.76, 0.3], "Nb10": [4.8, 3.25, 8.21], "Nb11": [9.08, 1.04, 11.5], "Nb12": [4.01, 11.77, 6.88], "Nb13": [5.08, 6.5, 4.51], "Nb14": [8.34, 4.84, 3.07], "Nb15": [8.82, 11.55, 6.56], "Nb16": [6.08, 11.18, 3.95], "Nb17": [5.52, 1.91, 11.16], "Nb18": [8.27, 1.8, 3.25], "Nb19": [3.33, 7.57, 1.54], "Nb20": [2.2, 5.88, 8.24], "Nb21": [0.61, 7.03, 11.44], "Nb22": [7.99, 2.19, 8.16], "Nb23": [2.38, 4.13, 10.76], "Nb24": [0.87, 10.51, 2.73], "Nb25": [4.65, 8.54, 8.69], "Nb26": [7.08, 8.17, 2.81], "Nb27": [10.36, 7.91, 3.52], "Nb28": [7.58, 8.54, 6.24], "Nb29": [1.49, 10.06, 9.87], "Nb30": [3.66, 10.77, 0.98], "O31": [5.0, 7.68, 2.79], "O32": [10.03, 5.67, 3.71], "O33": [2.4, 11.08, 11.59], "O34": [6.15, 8.44, 7.46], "O35": [8.79, 1.87, 9.79], "O36": [7.27, 10.56, 5.39], "O37": [6.18, 8.22, 4.78], "O38": [1.01, 4.97, 4.19], "O39": [5.41, 7.64, 10.11], "O40": [1.24, 6.86, 9.46], "O41": [8.56, 4.01, 7.96], "O42": [12.62, 10.05, 8.58], "O43": [7.14, 1.39, 11.82], "O44": [10.91, 3.61, 5.91], "O45": [2.01, 7.26, 0.27], "O46": [4.13, 2.13, 1.07], "O47": [5.83, 4.9, 9.09], "O48": [11.71, 11.99, 1.97], "O49": [2.35, 9.48, 2.19], "O50": [8.15, 4.3, 5.12], "O51": [5.01, 11.99, 11.35], "O52": [-0.39, 7.15, 4.54], "O53": [7.17, 3.37, 2.74], "O54": [10.77, 10.81, 6.53], "O55": [2.12, 0.3, 1.94], "O56": [8.61, 5.14, 1.19], "O57": [8.76, 0.69, 4.69], "O58": [9.37, 1.28, 7.24], "O59": [3.56, 5.47, 10.35], "O60": [3.63, 4.52, 7.63], "O61": [12.64, 12.24, 10.32], "O62": [10.8, 1.99, 11.67], "O63": [3.57, 7.28, 7.94], "O64": [3.97, 2.9, 10.03], "O65": [6.37, 3.26, 7.07], "O66": [7.06, 0.58, 7.3], "O67": [2.55, 4.09, 1.18], "O68": [3.44, 6.8, 5.23], "O69": [3.22, 9.37, 9.68], "O70": [2.2, 11.53, 6.79], "O71": [5.84, 5.68, 6.0], "O72": [1.29, 6.07, 6.66], "O73": [4.59, 11.41, 5.15], "O74": [4.83, 11.02, 2.43], "O75": [0.92, 5.17, 11.52], "O76": [8.89, 7.62, 2.11], "O77": [12.29, 9.37, 11.46], "O78": [0.57, 2.5, 2.91], "O79": [7.6, 6.19, 10.76], "O80": [6.26, 2.19, 9.37], "O81": [4.62, 9.24, 12.29], "O82": [9.64, 3.17, 3.31], "O83": [1.54, 4.19, 9.13], "O84": [4.03, 1.69, 7.37], "O85": [4.74, 5.02, 3.33], "O86": [11.38, 7.35, 1.97], "O87": [6.39, 1.06, 3.55], "O88": [2.25, 7.05, 3.0], "O89": [1.86, 2.34, 11.74], "O90": [3.43, 2.86, 3.23], "O91": [4.37, 5.96, 0.87], "O92": [8.67, 0.84, 1.8], "O93": [1.03, 11.16, 4.41], "O94": [6.87, 7.86, 0.9], "O95": [7.15, 10.0, 2.79], "O96": [8.67, 8.35, 4.41], "O97": [5.46, 3.9, 0.05], "O98": [7.09, 6.17, 3.48], "O99": [10.44, 7.38, 11.3], "O100": [9.7, 11.16, 11.33], "O101": [4.34, -1.3, 7.75], "O102": [11.19, 9.64, 3.36], "O103": [1.41, 8.65, 5.49], "O104": [8.65, 9.69, 7.24], "O105": [8.22, 6.78, 6.69], "H106": [11.41, 0.65, 7.84]}}, "gap_in_hse06_ev": 4.34, "gap_in_r2scan_ev": 3.25, "levels": [{"charges": "+1/0", "above_valence_edge_in_hse06_ev": 3.91, "below_conduction_edge_in_hse06_ev": 0.42, "above_valence_edge_in_r2scan_ev": 3.14, "notes_on_hse06": ["Here a carrier lies mainly on the film's atoms beyond the defect's first neighbours at charge 0, in a trap that the film has anyway or that the defect made."]}, {"charges": "0/−1", "above_valence_edge_in_hse06_ev": 4.16, "below_conduction_edge_in_hse06_ev": 0.18, "above_valence_edge_in_r2scan_ev": 3.27, "notes_on_hse06": ["Here a carrier lies mainly on the film's atoms beyond the defect's first neighbours at charge 0 and −1, in a trap that the film has anyway or that the defect made."]}], "gained_by_the_glass_itself_in_hse06_ev": 0.03, "gained_by_the_glass_itself_in_r2scan_ev": 0.04, "states_in_hse06": [{"charge": "+1", "unpaired_electrons": 0, "carriers": "on or beside the defect", "lowest_of_the_charges_tried_at_fermi_levels": "below 3.91 eV", "formation_energy_in_hse06_ev": -4.46, "formation_energy_in_r2scan_ev": -3.64, "correction_included_in_hse06_ev": -0.01, "bonds_of_the_added_H": "O at 0.99 Å", "unpaired_electrons_tried_in_either_method": [0], "starts": {"HSE06": 1, "r²SCAN": 19}, "largest_force_ev_per_angstrom": 0.033, "relaxed_positions_of_atoms_that_moved_over_0.15_angstrom": {"Nb2": [12.62, 1.16, 11.95], "Nb4": [5.24, 5.64, -1.22], "Nb5": [4.42, 4.31, 1.61], "Nb7": [2.37, 2.13, 2.26], "Nb8": [11.33, 4.03, 4.27], "Nb9": [8.32, 6.6, 0.27], "Nb11": [9.21, 1.12, 11.49], "Nb17": [5.6, 2.08, 11.25], "Nb24": [0.76, 10.39, 2.68], "Nb26": [7.04, 8.01, 2.83], "Nb27": [10.33, 7.77, 3.57], "O33": [2.48, 11.01, 11.5], "O34": [6.14, 8.66, 7.44], "O42": [12.73, 10.16, 8.53], "O43": [7.23, 1.55, 11.77], "O44": [11.07, 3.21, 5.75], "O46": [4.29, 2.31, 1.33], "O48": [11.68, 11.82, 1.88], "O50": [8.23, 4.43, 5.16], "O51": [5.04, 12.18, 11.54], "O54": [10.78, 11.0, 6.58], "O55": [2.0, 0.32, 1.69], "O56": [8.53, 4.93, 1.11], "O58": [9.37, 1.58, 6.98], "O62": [10.95, 1.96, 11.68], "O66": [7.37, 0.46, 7.49], "O67": [2.61, 4.09, 1.42], "O70": [2.15, 11.64, 6.56], "O73": [4.73, 11.32, 5.2], "O76": [8.8, 7.12, 2.26], "O78": [0.57, 2.63, 2.62], "O85": [4.6, 4.9, 3.35], "O89": [1.93, 2.36, 11.57], "O90": [3.04, 2.1, 3.82], "O93": [0.93, 11.12, 4.3], "O95": [7.06, 9.85, 2.81], "O98": [6.96, 6.04, 3.51], "O101": [4.09, -1.25, 7.72], "O104": [8.77, 9.62, 7.09], "O105": [8.07, 6.79, 6.77], "H106": [10.08, 2.12, 6.56]}}, {"charge": "0", "unpaired_electrons": 1, "carriers": "some trapped elsewhere in the film", "lowest_of_the_charges_tried_at_fermi_levels": "above 3.91 eV and below 4.16 eV", "formation_energy_in_hse06_ev": -0.55, "formation_energy_in_r2scan_ev": -0.5, "correction_included_in_hse06_ev": 0.03, "bonds_of_the_added_H": "O at 0.99 Å", "atoms_with_most_spin": [{"atom": "Nb5", "spin": 0.7, "from_the_added_atom_angstrom": 7.7, "bonds": "O at 1.87, O at 1.95, O at 2.05, O at 2.06, O at 2.08 Å"}], "other_minima": [{"uncorrected_energy_over_this_in_hse06_ev": 0.23, "unpaired_electrons": 1}], "unpaired_electrons_tried_in_either_method": [1], "starts": {"HSE06": 3, "r²SCAN": 26}, "largest_force_ev_per_angstrom": 0.031, "relaxed_positions_of_atoms_that_moved_over_0.15_angstrom": {"Nb5": [4.51, 4.23, 1.69], "Nb7": [2.39, 2.19, 2.18], "Nb8": [11.35, 4.04, 4.23], "Nb9": [8.31, 6.61, 0.28], "Nb14": [8.42, 4.97, 3.04], "Nb17": [5.56, 2.04, 11.24], "Nb24": [0.77, 10.41, 2.68], "O33": [2.46, 10.99, 11.47], "O34": [6.17, 8.64, 7.48], "O42": [12.71, 10.16, 8.51], "O43": [7.22, 1.52, 11.73], "O44": [11.1, 3.18, 5.69], "O46": [4.31, 2.2, 1.29], "O48": [11.68, 11.82, 1.88], "O50": [8.23, 4.44, 5.16], "O51": [5.03, 12.12, 11.5], "O53": [7.17, 3.48, 2.85], "O54": [10.78, 11.02, 6.56], "O55": [2.01, 0.34, 1.66], "O56": [8.52, 4.94, 1.12], "O58": [9.35, 1.6, 6.95], "O66": [7.37, 0.47, 7.48], "O70": [2.17, 11.63, 6.59], "O73": [4.72, 11.33, 5.19], "O76": [8.8, 7.1, 2.27], "O78": [0.56, 2.67, 2.54], "O85": [4.58, 4.93, 3.42], "O89": [1.9, 2.34, 11.49], "O90": [3.03, 2.2, 3.76], "O92": [8.66, 1.01, 1.75], "O97": [5.45, 3.93, -0.1], "O98": [6.97, 6.07, 3.54], "O101": [4.13, -1.27, 7.72], "O104": [8.78, 9.65, 7.08], "H106": [10.07, 2.14, 6.53]}}, {"charge": "−1", "unpaired_electrons": 0, "carriers": "some trapped elsewhere in the film", "lowest_of_the_charges_tried_at_fermi_levels": "above 4.16 eV", "formation_energy_in_hse06_ev": 3.61, "formation_energy_in_r2scan_ev": 2.77, "correction_included_in_hse06_ev": 0.09, "bonds_of_the_added_H": "O at 0.99 Å", "trapped_pairs": [{"what": "a pair of electrons", "mainly_on": [{"atom": "Nb5", "share": 0.38, "from_the_added_atom_angstrom": 7.6, "bonds": "O at 1.88, O at 1.96, O at 2.06, O at 2.08, O at 2.13 Å"}, {"atom": "Nb7", "share": 0.21, "from_the_added_atom_angstrom": 5.7, "bonds": "O at 1.71, O at 2.01, O at 2.08, O at 2.09, O at 2.12 Å"}]}], "other_minima": [{"uncorrected_energy_over_this_in_hse06_ev": 0.01, "unpaired_electrons": 2}], "unpaired_electrons_tried_in_either_method": [0, 2], "starts": {"HSE06": 2, "r²SCAN": 18}, "largest_force_ev_per_angstrom": 0.04, "relaxed_positions_of_atoms_that_moved_over_0.15_angstrom": {"Nb2": [12.66, 1.13, 12.0], "Nb4": [5.19, 5.59, -1.18], "Nb7": [2.53, 2.29, 2.25], "Nb8": [11.37, 3.97, 4.2], "Nb9": [8.3, 6.6, 0.29], "Nb11": [9.24, 1.13, 11.47], "Nb17": [5.6, 2.06, 11.24], "Nb24": [0.76, 10.39, 2.72], "Nb26": [7.05, 8.01, 2.87], "Nb27": [10.35, 7.75, 3.57], "O33": [2.48, 10.97, 11.47], "O34": [6.17, 8.63, 7.49], "O35": [8.96, 1.91, 9.71], "O43": [7.26, 1.56, 11.71], "O44": [11.14, 3.08, 5.65], "O46": [4.38, 2.1, 1.32], "O48": [11.68, 11.8, 1.91], "O50": [8.25, 4.43, 5.16], "O51": [5.06, 12.11, 11.5], "O54": [10.78, 11.0, 6.56], "O55": [2.02, 0.38, 1.58], "O56": [8.53, 4.91, 1.12], "O58": [9.36, 1.6, 6.92], "O62": [10.97, 1.95, 11.73], "O66": [7.4, 0.44, 7.5], "O70": [2.18, 11.6, 6.64], "O73": [4.72, 11.27, 5.21], "O76": [8.79, 7.07, 2.28], "O78": [0.58, 2.69, 2.51], "O85": [4.55, 4.89, 3.44], "O89": [1.91, 2.34, 11.41], "O90": [2.95, 2.14, 3.9], "O92": [8.64, 0.98, 1.75], "O95": [7.09, 9.86, 2.83], "O97": [5.41, 3.91, -0.12], "O98": [6.96, 6.04, 3.53], "O101": [4.16, -1.26, 7.76], "O102": [11.12, 9.53, 3.43], "O104": [8.79, 9.62, 7.08], "H106": [10.08, 2.13, 6.49]}}], "notes_on_the_results": {"warnings": ["A later check found that this learned potential's quench tends to leave Nb₂O₅ too open. We haven't tested how that affects the defects."]}}